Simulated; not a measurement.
{"formula": "CsU(AsO4)2", "space_group": "P-3m1", "property": "effective masses", "method": {"name": "r²SCAN+U without spin–orbit coupling or phonons, as the bare bands' conductivity masses, averaged over each edge's carriers at 300 K", "program": "The DFT code and BoltzTraP2 26.3.1"}, "notes": ["A carrier's mass is the harmonic mean over directions.", "The distance to the next band is the least at one k-point, among the states within 0.1 eV of the edge.", "The masses are averaged over magnetic domains.", "The moments are held in their order, which a real crystal may have lost at 300 K. Another order, even of nearly the same energy, can halve or double a heavy mass.", "Values are capped at 50 mₑ. A heavier mass is only rough, and the interpolation's noise can make it far too light.", "These masses can depend strongly on the U, and with the same U two codes differed by a quarter in one of our tests. Real carriers in such a crystal may hop as small polarons, which are left out.", "In reality an actinide's 5f bands are much changed by spin–orbit coupling and by correlation, which are left out, so the figures for any edge that is made of them are only a rough guide.", "The remaining notes are on the crystal's structure and ground state.", "The ground state's moments on uranium are the spins alone, without the orbital moments that spin–orbit coupling brings. The real moments on uranium, and their order, may be quite different, or they may vanish.", "In our tests on UO₂, CeO₂ and CeF₃, the gap in r²SCAN+U was about 1 to 3 eV too narrow (against the measured gaps in Chen and Kaltsoyannis, J. Phys. Chem. C 126, 11426, 2022; Lukens et al., Chemical Science, 2023; and Itoh et al., Journal of Luminescence, 2009).", "With spin–orbit coupling a gap in r²SCAN+U is usually too narrow, so it needn't be nearer the real one than the gap without.", "r²SCAN+U can choose the wrong magnetic order, or give one to a crystal that really has none."], "caution": "Some of these results are doubtful; see the notes after them.", "structure": {"cell": {"a": 5.682, "c": 8.784}, "sites": [["Cs", "1a", 0, 0, 0], ["U", "1b", 0, 0, 0.5], ["As", "2d", "1/3", "2/3", 0.2779], ["O", "2d", "1/3", "2/3", 0.0928], ["O", "6i", 0.1742, 0.8258, 0.3555]], "relaxed_in": "r²SCAN+U (U = 1 eV on uranium)", "starting_structure": "a calculated one from the Alexandria database"}, "values": {"electron_mass_mₑ": 3.1, "electron_masses_by_direction_mₑ": {"in the ab plane": 2.0, "along c": "over 50"}, "electron_density_of_states_mass_mₑ": 5.6, "effective_density_of_conduction_states_at_300_K_per_cm3": 3.3e+20, "distance_to_the_next_conduction_band_of_its_spin_eV": 0.12, "hole_mass_mₑ": "over 50", "hole_masses_by_direction_mₑ": {"in the ab plane": "over 50", "along c": "over 50"}, "hole_density_of_states_mass_mₑ": 27, "effective_density_of_valence_states_at_300_K_per_cm3": 3.5e+21, "distance_to_the_next_valence_band_of_its_spin_eV": 0.36}, "ground_state": {"method": "r²SCAN+U", "program": "dft", "energy_above_hull_meV_per_atom": 20, "magnetic_order": "antiferromagnetic", "kind_of_order_is_decided_in_this_method": false}, "notes_on_the_results": {"notes": ["Electrons: 2.04 mₑ in the ab plane and 1000 along c, with a harmonic mean of 3.06. Their density-of-states mass, with all bands and valleys, is 5.59 mₑ. At the edge's own wavevector, the next band of its spin lies 0.20 eV higher. Among the states within 0.1 eV of the edge, that vertical distance falls to about 0.12 eV.", "Holes: 1500 mₑ in the ab plane and over 100000 along c, with a harmonic mean of 2300. Their density-of-states mass, with all bands and valleys, is 26.9 mₑ. At the edge's own wavevector, the next band of its spin lies 0.55 eV lower. Among the states within 0.1 eV of the edge, that vertical distance falls to about 0.36 eV.", "The magnetic cell is twice as large as the crystal's primitive cell. That folds the bands, so the next band can be the same one, brought from another wavevector.", "The remaining notes are on the crystal's structure and ground state.", "The magnetic order is undecided, since the lowest states are too close to rank with confidence.", "The gap depends on the order: in r²SCAN+U and on the same k-points, another state, with a net moment of 1.0 μB per formula unit, has a gap that is 0.09 eV narrower."], "on_the_method": {"known_error": "We have no test on magnets or on bands as narrow as its electrons' and holes', whose masses depend strongly on the functional and the U, and whose real carriers often hop as small polarons."}}, "run_times": {"this_property": ["r²SCAN+U single point with band energies, 6 runs (24 atoms, 144 k-points, spin-polarised): from 64 s (bands at 1 k-point) to 5.4 min (bands at 320 k-points) on 16 vCPUs, summing to 18 min.", "BoltzTraP2, band interpolation and Boltzmann transport (24 atoms, 20 bands, 523 irreducible k-points): 7 s on 4 vCPUs (Intel Xeon).", "Together these used 4.7 vCPU-hours."]}}